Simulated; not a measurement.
{"kind": "a ferroelectric domain wall in a random alloy", "material": "Al₀.₇₅₀Sc₀.₂₅₀N", "phase": "wurtzite (P6₃mc), whose non-polar parent has flat hexagonal layers. That phase is assumed, and needn't be the stable one, nor switch in practice", "condition": "on its own relaxed lattice", "wall": "180° wall on (10-10), the zigzag inversion boundary IDB*", "method": "Plane-wave PAW DFT at 0 K, with no applied field and no zero-point energy, in the DFT code, whose builds are named with the runs below. The main method is r²SCAN+rVV10, on whose forces the structures were relaxed. The periodic cell has 216 sites and two walls, and is 25 Å long. It holds one random arrangement (number 3), with the guests spread evenly over the planes, and its lattice is the single domain's, relaxed in the host's shape. The wall's energy is the mean of four walls, from two cells in which the domains have changed places, so that the alloy's local preference for either domain cancels. One wall was then put at four places, 2.8 Å apart, which climbing elastic bands join, with the wall held flat, so that all the rows of atoms in one plane reverse together. A wall that moves row by row meets lower barriers. The learned potential PET-MAD proposed starts and steps. It relaxed 6 shaken copies of each single domain, 11 of each place of the wall and several starting paths for each band, and DFT tried the lowest. A copy of a single domain in which a row had reversed wasn't counted, though in a rich alloy one can be lower. The values in r²SCAN, PBEsol, LDA and HSE06 are single points on the main method's structures, stretched as each one's lattice of the pure host is, which tend to agree better than separate relaxations would. In a rich alloy the pure host's stretch leaves the other methods under stress. The DFT code's energies are on a shifted 2×2×1 k-mesh, at a cutoff of 540 eV (510 in HSE06). Its search for lower electronic states was on for each of those points, which were closed shells, without spin.", "numerical_checks": "One arrangement in a small cell is only a sample. Along one series of AlScN the wall's energy strayed from a smooth trend by up to about 20%. Barriers hold only for the cell that is named, since in AlN eight lone defects' effects on one changed by 100% of their mean size, on average, in a cell of twice the area.", "series": ["The 180° wall on (10-10), the zigzag inversion boundary IDB*, in AlN alloyed with Sc, in arrangement 3, changing the share of its Al that is replaced", "The 180° wall on (10-10), the zigzag inversion boundary IDB*, in AlN with about 25% of its Al replaced, in arrangement 3, changing the guests"], "lab_check": "No measured barrier or binding energy was found, nor any directly measured wall energy, so those are unchecked. The main method met five of six marks on walls' structure and gap, which were set beforehand. At GaN's (10-10) wall one domain's Ga layers lie 7.5 pm along c from the other's N layers, against a measured 8 ± 1 (7% less), and the wall expands by 4.7 pm, against 0 ± 4, which is the miss (1.7% of the planes' spacing; Labat et al., doi:10.1021/acsnano.5b03857). That plane is lower than (11-20), as is seen. The gap there is unchanged within 0.4%, where luminescence suggests a fall of 0.55% (arXiv:1607.04036). That met its mark only barely, so small changes of a gap shouldn't be trusted. In GaN with 31% Sc, the steps between facing columns are 2% larger for the metals, and 15% smaller for N, than those imaged in a film that its authors modelled at that share (arXiv:2312.08645).", "wall_energy_mJ_per_m2": {"r²SCAN+rVV10": 217, "r²SCAN": 208, "PBEsol": 202, "LDA": 213, "HSE06": 206}, "mean_barrier_of_the_three_steps_in_both_directions_mJ_per_m2": {"r²SCAN+rVV10": 383, "r²SCAN": 384, "PBEsol": 347, "LDA": 365, "HSE06": 378}, "agreement": "The methods agree on the sign of the wall's energy, and span 7% of the largest value. The methods agree on the sign of the mean barrier to one step of the wall, and span 10% of the largest value.", "frame": "The wall lies in the xy plane, with the domain A above it and B below, and a step moves it upwards, so that B grows. From the non-polar parent, A's cations are shifted against its anions towards +x, and B's towards −x, and at a 90° wall both towards +z as well. A row is a line of atoms along x.", "steps": [{"band": 1, "cations_in_the_rows_that_reverse": {"Al": 9, "Sc": 3}, "barrier_upwards_and_downwards_eV": {"r²SCAN+rVV10": [2.154, 2.291], "r²SCAN": [2.163, 2.287], "PBEsol": [1.945, 2.07], "LDA": [2.011, 2.155], "HSE06": [2.117, 2.239]}}, {"band": 2, "cations_in_the_rows_that_reverse": {"Sc": 3, "Al": 9}, "barrier_upwards_and_downwards_eV": {"r²SCAN+rVV10": [2.175, 2.175], "r²SCAN": [2.178, 2.194], "PBEsol": [1.989, 1.988], "LDA": [2.055, 2.037], "HSE06": [2.146, 2.173]}}, {"band": 3, "cations_in_the_rows_that_reverse": {"Al": 9, "Sc": 3}, "barrier_upwards_and_downwards_eV": {"r²SCAN+rVV10": [2.269, 2.817], "r²SCAN": [2.292, 2.814], "PBEsol": [2.083, 2.558], "LDA": [2.149, 2.666], "HSE06": [2.246, 2.757]}}], "in_r²SCAN+rVV10": {"lattice_Å": {"a": 3.219, "c": 5.008}, "shift_between_the_domains_as_a_share_of_the_pure_host's": 0.936, "wall's_area_in_the_cell_Å2": 96.7, "pure_host's_wall_energy_mJ_per_m2": 257, "bonds_and_charges": {"about": "An ion's neighbours are the counter-ions within 1.27 times the mean of its three shortest bonds.", "in_a_single_domain": {"Sc": {"ions_by_number_of_neighbours": {"4": 27}, "shortest_mean_longest_bond_Å": [2.002, 2.068, 2.167], "least_and_most_Bader_charge": [1.86, 1.9]}, "N": {"least_and_most_Bader_charge": [-2.5, -1.98]}, "Al": {"ions_by_number_of_neighbours": {"4": 81}, "shortest_mean_longest_bond_Å": [1.84, 1.905, 2.005], "least_and_most_Bader_charge": [2.49, 2.5]}}, "within_2.9_Å_of_the_walls": {"Sc": {"ions_by_number_of_neighbours": {"4": 12}, "shortest_mean_longest_bond_Å": [1.994, 2.064, 2.164], "least_and_most_Bader_charge": [1.86, 1.9]}, "N": {"least_and_most_Bader_charge": [-2.51, -2.0]}, "Al": {"ions_by_number_of_neighbours": {"4": 36}, "shortest_mean_longest_bond_Å": [1.838, 1.901, 2.019], "least_and_most_Bader_charge": [2.49, 2.5]}}}}, "gap_on_the_k-mesh,_which_misses_Γ,_in_a_single_domain_and_with_the_walls_eV": {"r²SCAN+rVV10": [4.2, 4.08], "HSE06": [5.11, 4.99]}, "structure_in_r²SCAN+rVV10": {"about": "The atoms within 2.9 Å of the plane where the domains were joined, in Å.", "cell": [[10.015, 0.0, 0.0], [0.0, 9.657, 0.0], [-0.102, 1.596, 25.125]], "atoms": ["Al -0.311 6.316 -1.869", "N 2.746 6.429 -1.844", "Al -0.314 0.100 -1.957", "N 2.819 -0.169 -1.984", "Al -0.406 3.238 -1.805", "N 2.762 3.373 -1.847", "Al 4.651 6.477 -1.850", "N 7.821 6.233 -1.951", "Al 4.699 -0.084 -1.903", "N 7.802 0.207 -1.991", "Sc 4.813 3.261 -1.902", "N 7.670 3.213 -1.712", "Al 2.154 8.024 -1.045", "N 0.138 8.055 -1.162", "Sc 2.357 1.574 -0.966", "N 0.240 1.640 -1.071", "Al 2.182 4.869 -0.919", "N 0.243 4.797 -0.881", "Sc 7.369 8.063 -1.061", "N 5.248 8.038 -0.986", "Al 7.159 1.601 -0.933", "N 5.191 1.459 -0.897", "Al 7.148 4.824 -0.943", "N 5.239 4.988 -0.912", "Sc 0.187 8.062 0.950", "N 2.310 8.082 0.872", "Sc 0.154 1.668 0.988", "N 2.262 1.594 1.077", "Al 0.354 4.825 1.032", "N 2.303 4.842 1.011", "Al 5.332 8.099 0.920", "N 7.289 8.178 0.986", "Al 5.324 1.579 0.993", "N 7.307 1.632 0.966", "Al 5.281 4.833 0.963", "N 7.181 4.715 0.906", "Al 2.826 9.652 1.875", "N -0.360 9.686 2.054", "Al 2.835 3.192 1.869", "N -0.334 3.373 1.983", "Al 2.862 6.503 1.804", "N -0.240 6.332 1.927", "Al 7.782 9.721 1.903", "N 4.728 9.655 1.864", "Al 7.795 3.258 1.850", "N 4.737 3.194 1.819", "Sc 7.711 6.382 1.913", "N 4.812 6.487 1.840"]}, "run_times": ["r²SCAN+rVV10 relaxation of the unit cell, with starts or steps proposed by the learned potential PET-MAD, and its Berry phases (4 atoms): 26 s on 8 vCPUs (AMD EPYC).", "r²SCAN+rVV10 relaxations and elastic bands of a clean wall in the DFT code, with starts or steps proposed by the learned potential PET-MAD (36 atoms): 259 s on 8 vCPUs (AMD EPYC).", "r²SCAN+rVV10 single points, with a search for lower electronic states (36 atoms): 39 s on 8 vCPUs (AMD EPYC).", "r²SCAN+rVV10 relaxations of the alloy's two single domains, in the DFT code, with starts or steps proposed by the learned potential PET-MAD (216 atoms): 377 s on 16 vCPUs (AMD EPYC).", "r²SCAN+rVV10 relaxations of the alloy with the wall at one place, in the DFT code, with starts or steps proposed by the learned potential PET-MAD, 5 runs (216 atoms): 141 to 328 s each on 16 vCPUs (AMD EPYC).", "r²SCAN+rVV10 elastic bands of one step of the wall, in the DFT code, with starts or steps proposed by the learned potential PET-MAD, 3 runs (216 atoms): 1,815 to 3,557 s each on 16 vCPUs (AMD EPYC, Intel Xeon).", "r²SCAN+rVV10 single points, with a search for lower electronic states (216 atoms): 1,310 s on 16 vCPUs (AMD EPYC).", "r²SCAN relaxation of the unit cell, with starts or steps proposed by the learned potential PET-MAD, and its Berry phases (4 atoms): 22 s on 8 vCPUs (AMD EPYC).", "r²SCAN single points, with a search for lower electronic states (216 atoms): 976 s on 16 vCPUs (AMD EPYC).", "PBEsol relaxation of the unit cell, with starts or steps proposed by the learned potential PET-MAD, and its Berry phases (4 atoms): 20 s on 8 vCPUs (AMD EPYC).", "PBEsol single points, with a search for lower electronic states (216 atoms): 283 s on 16 vCPUs (AMD EPYC).", "LDA relaxation of the unit cell, with starts or steps proposed by the learned potential PET-MAD, and its Berry phases (4 atoms): 17 s on 8 vCPUs (AMD EPYC).", "LDA single points, with a search for lower electronic states (216 atoms): 229 s on 16 vCPUs (AMD EPYC).", "HSE06 relaxation of the unit cell, with starts or steps proposed by the learned potential PET-MAD (4 atoms): 19 s on 8 vCPUs (AMD EPYC).", "HSE06 single points, with a search for lower electronic states (216 atoms): 133 s on one H200."]}